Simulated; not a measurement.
{"formula": "NaYTeS", "space_group": "R3m", "property": "spin–orbit splittings at the band edges", "method": {"name": "r²SCAN with spin–orbit coupling", "program": "dft", "known_error": "In our tests on 11 semiconductors with no atom heavier than tellurium, r²SCAN's split-off energies were typically 5% under the measured ones (in Carrier and Wei, arXiv:cond-mat/0403409), while its gaps are usually too narrow, and its spin splittings have had only one test against measurement (Sakano et al., arXiv:1205.3005)."}, "notes": ["The bands, and so the gap, were made self-consistent with spin–orbit coupling, with no atom moved.", "Coordinates of k are in the reciprocal axes of the conventional cell.", "The remaining notes are on the crystal's structure and ground state.", "The gap in r²SCAN+rVV10 is typically 20 to 30% too narrow, by our tests.", "With spin–orbit coupling a gap in r²SCAN+rVV10 is usually too narrow, so it needn't be nearer the real one than the gap without."], "caution": "Some of these results are doubtful; see the notes after them.", "structure": {"cell": {"a": 4.166, "c": 21.139}, "sites": [["Na", "3a", 0, 0, 0], ["Y", "3a", 0, 0, 0.4825], ["Te", "3a", 0, 0, 0.2378], ["S", "3a", 0, 0, 0.7499]], "relaxed_in": "r²SCAN+rVV10", "starting_structure": "a calculated one from the Open Quantum Materials Database"}, "values": {"r²SCAN_gap_without_the_coupling_eV": 1.5, "r²SCAN_gap_with_the_coupling_eV": 1.26, "valence_top_at": "Γ", "conduction_bottom_at": "zone-boundary point k = (0, 0.5, 1)", "valence_spin_splitting_meV": 0, "valence_spin_splitting_coefficient_α_eV_Å": "under 0.05", "conduction_spin_splitting_meV": 0, "conduction_spin_splitting_coefficient_α_eV_Å": 0.08}, "ground_state": {"method": "r²SCAN+rVV10", "program": "dft", "energy_above_hull_meV_per_atom": 41, "magnetic_order": "none"}, "notes_on_the_results": {"notes": ["Without the coupling, the valence edge at Γ has three levels within 882 meV. With it, the second pair of levels there lies 395 meV lower than the first, and the third 1.24 eV lower. The closest fit to one threefold level has a split-off energy of 673 meV. That doesn't count as a value, since levels so far apart may be unrelated, and fit by chance.", "Without the coupling, the conduction edge isn't a threefold level that lies clear of the other bands, so it gets no split-off energy.", "Spins at the valence edge: the band's two branches lie within 1 meV of each other. Near Γ they have no splitting that is linear in k, or one with a coefficient under 0.05 eV Å.", "Spins at the conduction edge: the band's two branches lie within 1 meV of each other. Near the zone-boundary point k = (0, 0.5, 1) they part by 2αk, with a linear coefficient α of 0.08 eV Å along [1 0 0], under 0.05 roughly along [1 2 0], and next to nothing at right angles to both. The spins keep mostly to one axis, roughly along [1 2 0]. Their component along it makes up 90% of their squared length, with each direction of k weighted by its splitting squared. The points that are equivalent to it, or nearly, have other axes, and over them all the share is 49%. Rashba's pattern makes up 20% of the spins' squared length, with the same weights."]}, "run_times": {"this_property": ["r²SCAN single point, 2 runs (4 atoms): 11 s (108 k-points) and 18 s (392 k-points) on 4 vCPUs (Intel Xeon).", "r²SCAN single point with band energies, 2 runs (4 atoms, 108 k-points): 7 s (bands at 68 k-points) and 8 s (bands at 8 k-points) on 4 vCPUs (Intel Xeon).", "r²SCAN+SOC single point with band energies (4 atoms, 108 k-points, with a search for the band edges over many further k-points): 11 s on 16 vCPUs (Intel Xeon).", "Together these used 5.9 vCPU-minutes."]}}